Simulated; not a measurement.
{"material": "amorphous Sn₆₄In₁₇Si₁₀W₉ oxide", "nominal_atomic_percent": {"In": 5.66, "O": 66.72, "Si": 3.33, "Sn": 21.3, "W": 3.0}, "how_its_cells_were_made": "The learned potential PET-MAD-S 1.6 cooled 6 melts of about 99 atoms (starting temperature 3100 to 3500 K) at 69 to 77 K/ps, with its pressure corrected to DFT's, to 45% of their starting temperature, and then to 300 K in a few ps. VASP, in r²SCAN+rVV10 without spin, then relaxed each glass's atoms and volume at 0 K. Springs kept the hot anions from pairing. So fast a quench leaves more disorder than a real glass has, and the composition may really crystallise or unmix.", "cell": "Number 4 of 6. One cell's values scatter about the glass's.", "atoms_in_the_cell": {"In": 6, "O": 66, "Si": 3, "Sn": 21, "W": 3}, "structure": {"method": "A learned potential's quench, last relaxed in r²SCAN+rVV10 by our DFT code.", "cubic_cell_side_angstrom": 10.754, "positions_angstrom": {"In": [[2.68, 4.77, 5.96], [5.42, 2.65, 0.84], [5.07, 8.09, 3.51], [4.7, 1.97, 7.82], [7.91, 3.66, 8.5], [10.21, 5.57, 0.1]], "O": [[1.26, 3.4, 6.7], [9.54, 6.03, 2.31], [1.45, 5.2, 1.02], [4.0, 7.99, 10.23], [6.32, 4.41, 7.38], [9.49, 2.75, 2.72], [8.97, 3.52, 6.65], [5.14, 9.16, 1.59], [7.99, 2.08, 9.8], [10.64, 3.31, 0.06], [2.85, 3.71, 4.1], [4.51, 6.58, 7.91], [3.18, 0.32, 1.7], [2.66, 2.38, 9.96], [7.61, 9.63, 0.71], [9.69, 0.66, 1.06], [8.24, 4.49, 0.65], [5.46, 1.37, 5.87], [2.85, 1.09, 7.43], [9.61, 4.8, 8.89], [5.44, 3.71, 4.73], [7.17, 1.51, 1.41], [8.29, 0.82, 6.51], [9.06, 10.41, 3.54], [6.41, 9.78, 4.11], [3.44, 9.06, 4.0], [10.47, 8.59, 1.26], [8.31, 9.03, 6.79], [1.21, 7.3, 2.93], [1.3, 2.01, 2.3], [5.04, 1.61, 3.24], [3.85, 3.95, 7.6], [8.83, 7.41, 10.11], [3.77, 5.2, 10.15], [4.22, 5.89, 5.08], [0.03, 9.2, 8.58], [8.88, 7.5, 4.7], [5.92, 4.3, 2.06], [5.17, 0.59, 0.13], [8.73, 10.37, 9.23], [0.51, 10.32, 6.07], [0.18, 1.23, 8.03], [10.57, 1.81, 4.79], [6.88, 7.1, 1.36], [1.52, 5.74, 7.42], [3.56, 3.23, 1.69], [5.58, 3.33, 9.56], [0.99, 9.95, 3.2], [6.21, 6.4, 3.7], [9.77, 6.81, 7.16], [3.86, 6.48, 2.1], [3.51, 10.22, 9.44], [6.43, 6.07, 9.61], [2.49, 0.77, 4.83], [1.12, 10.66, 10.66], [10.62, 4.86, 4.99], [6.26, 8.88, 9.39], [6.09, 0.52, 8.21], [2.38, 8.67, 1.19], [0.9, 7.63, 5.54], [7.44, 1.92, 4.22], [7.15, 6.78, 6.58], [2.58, 8.67, 7.26], [7.91, 4.73, 4.32], [5.24, 9.14, 6.59], [1.08, 6.94, 9.84]], "Si": [[1.05, 8.7, 2.16], [5.89, 2.17, 4.51], [8.55, 7.5, 6.28]], "Sn": [[1.22, 1.51, 6.21], [7.42, 10.59, 2.56], [4.36, 8.66, 8.28], [1.86, 0.78, 9.13], [6.98, 0.24, 9.98], [1.73, 3.24, 0.72], [10.5, 0.85, 2.96], [8.92, 2.57, 0.79], [1.99, 9.28, 5.21], [6.29, 5.4, 5.52], [6.68, 10.43, 6.21], [0.93, 7.59, 7.82], [10.09, 9.8, 10.55], [2.7, 6.69, 0.4], [10.51, 4.76, 7.09], [7.6, 5.44, 2.39], [3.05, 1.79, 3.24], [9.66, 10.47, 7.38], [10.49, 6.61, 4.04], [9.06, 3.13, 4.66], [4.28, 4.86, 3.15]], "W": [[4.85, 5.01, 8.73], [3.88, 9.9, 0.59], [7.1, 7.55, 10.4]]}}, "density": {"method": "The volume that VASP's r²SCAN+rVV10 gave after the learned potential's quench.", "known_error": "It was 4% from the measured density (root mean square) in 45 oxide glasses and dense films.", "g_per_cm3": 6.51}, "thermal_conductivity": {"method": "Calculated by the harmonic theory of Allen and Feldman, in r²SCAN+rVV10 without spin, by our plane-wave PAW DFT code. That relaxed the cell's atoms again at its volume, to 0.003 eV/Å, and found its force constants by perturbation theory, at 500 eV and Γ. They were interpolated to 4×4×4 wavevectors, with the long-ranged forces of the Born charges. A mode's diffusivity sums its couplings to the others by the heat flux, and we gave that sum's delta function a Gaussian's standard deviation of 1.1 meV, which is four spacings of the lower half of the modes. The modes have Bose–Einstein statistics, and the structure is frozen at every temperature. Anharmonicity, the long free paths of sound waves, any electrons' heat and a film's interfaces are left out.", "known_error": "It usually reads low, and it failed its check on films. For about 55 bulk oxide glasses at room temperature, it gave a median 0.8 of the measured value, and 0.65 to 1.1 for eight in ten. About a quarter of those were measured as diffusivities, which we multiplied by our own heat capacities. For 19 oxide and nitride films the median was 0.8 too, but that range was 0.5 to 1.6, and it predicted the changes between one laboratory's films no better than assuming none. In–Zn and In–Ga–Zn oxides read 0.45 to 0.75, and no oxide of Hf or Zr could be checked. Other temperatures are nearly unchecked, and the cold values can be much lower still, as Si₃N₄'s was at 100 K.", "at_300_k_w_per_m_k": 0.732, "along_x_y_and_z_at_300_k_w_per_m_k": [0.761, 0.68, 0.755], "by_temperature_w_per_m_k": {"100 K": 0.407, "150 K": 0.537, "200 K": 0.626, "250 K": 0.688, "300 K": 0.732, "400 K": 0.787, "500 K": 0.818, "600 K": 0.836}}, "dielectric_response": {"method": "Perturbation theory in r²SCAN+rVV10 by our DFT code, on a shifted 2×2×2 mesh, with the ions' part from the harmonic modes at Γ. One soft mode can dominate that part in a cell.", "known_error": "These weren't themselves checked against measurements. In 356 oxide cells both constants were a median 2% above those of a method in VASP, whose static constant erred by about 25% against measured oxides. That one was 1.6 to 1.8 times too high for five of nine films with much La or Zr, and only 0.4 to 0.6 of the four highest measured constants, those of Nb₂O₅, SrTa₂O₆, LaLuO₃ and a bismuth borate.", "electronic_dielectric_constant": 4.23, "static_dielectric_constant": 17.6, "mean_born_charges_e": {"In": 3.52, "O": -2.08, "Si": 3.39, "Sn": 4.18, "W": 6.05}}, "run_times": ["r²SCAN+rVV10 relaxation, perturbation theory with a field and Allen–Feldman sums in our DFT code (99 atoms): 552 s on 16 vCPUs (AMD EPYC)."]}